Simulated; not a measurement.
{"formula": "Rb2GaPu3O12", "space_group": "C2/m", "property": "Bader charges", "method": {"name": "r²SCAN+U (U = 1 eV on Pu), with Bader's analysis of the density", "program": "our DFT code", "known_error": "In our tests on over 100 crystals, our DFT code's and VASP's mean charges of an element differed by 0.01 e in the median, and by about 0.3 e at most, in perchlorates, where our DFT code's match a calculation with all the electrons."}, "notes": ["Sites are numbered by element in the order of the structure's list, and are given only where an element's atoms differ by 0.05 e or more.", "A Bader charge is not an oxidation state: in a salt it's usually smaller, and in an alloy it also counts how the atoms share the space.", "Our own script averages the atoms' charges, and gives any maximum of the density on a bond between two like atoms of a non-metal or metalloid to those atoms.", "The values leave out spin–orbit coupling.", "The remaining notes are on the crystal's structure and ground state.", "With spin–orbit coupling a gap in r²SCAN+U is usually too narrow, so it needn't be nearer the real one than the gap without.", "r²SCAN+U can choose the wrong magnetic order, or give one to a crystal that really has none.", "With a U, an order of the f orbitals can distort a crystal far more than it really does."], "caution": "The crystal's structure or ground state is in some doubt; see the notes after the results.", "values": {"mean_charges_e": {"Rb": 0.92, "Ga": 2.07, "Pu": 2.75, "O": -1.01}, "charges_of_unlike_sites_e": {"Pu1": 2.8, "Pu2": 2.73, "O1": -1.03, "O2": -1.04, "O3": -0.98, "O4": -1.03}, "mean_basin_volumes_Å3": {"Rb": 30.8, "Ga": 6.9, "Pu": 13.7, "O": 16.0}}, "structure": {"cell": {"a": 12.317, "b": 7.81, "c": 7.359, "beta": 120.51}, "sites": [["Rb", "4i", 0.3561, 0, 0.6027], ["Ga", "2a", 0, 0, 0], ["Pu", "2c", 0, 0, 0.5], ["Pu", "4e", 0.25, 0.25, 0], ["O", "4i", 0.0567, 0, 0.294], ["O", "4i", 0.3235, 0, 0.0708], ["O", "8j", 0.1256, 0.1842, 0.0617], ["O", "8j", 0.128, 0.1823, 0.6636]], "relaxed_in": "r²SCAN+U (U = 1 eV on Pu)", "starting_structure": "a calculated one from the Alexandria database"}, "ground_state": {"method": "r²SCAN+U", "program": "our DFT code", "energy_above_hull_meV_per_atom": 117, "magnetic_order": "ferrimagnetic", "kind_of_order_is_decided_in_this_method": false}, "notes_on_the_results": {"notes": ["The remaining notes are on the crystal's structure and ground state.", "The crystal's relaxation began in space group R-3m with 18 atoms in the primitive cell, and didn't keep that symmetry.", "The ground state's moments on plutonium are the spins alone, without the orbital moments that spin–orbit coupling brings. The real moments on plutonium, and their order, may be quite different, or they may vanish.", "The magnetic order is undecided, since the lowest states are too close to rank with confidence."]}, "run_times": {"this_property": ["Our DFT code, r²SCAN+U single point with Bader charges (18 atoms, 144 k-points, spin-polarised): 78 s on 16 vCPUs (Intel Xeon)."]}}